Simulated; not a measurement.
{"formula": "CuZnSe2", "space_group": "Pmn2_1", "property": "orbital make-up of the electronic states", "method": {"name": "r²SCAN, with Löwdin's projections of the states", "program": "our DFT code", "known_error": "In our tests on 61 crystals, our DFT code and VASP agreed within 0.05 eV on a centre and 1 point on a share nine times in ten, but another choice of orbitals often changes a share by 10 to 60% of itself, and typically moves a centre by 0.1 eV, or by 0.3 for an early metal's d and 0.7 for a metal's p."}, "notes": ["Our DFT code projects the states on free atoms' orbitals, made orthogonal by Löwdin's method, and our own script averages over energy, so counts and shares are approximate.", "A shell's centre is the mean energy of the middle 80% of its filled states, over all its element's atoms, and its marks are the means around their 10% and 90% points. Its count includes its share of the bonds, so a formally empty shell has one too.", "In our tests against measurement (in arXiv:1505.05245 and arXiv:2007.11150), r²SCAN put the d states of Zn and Cd 1.6 to 3.2 eV too high.", "Energies are from the Fermi level, and states are counted down to −12 eV, or −17 for Zn 3d and Se 4p. A shell may have gaps between its marks, so its centre is a mean and needn't be a level. Weight in a distant band can pull a mark far out, and the centre too.", "Densities of states are of both spins, and are converged to about 5%, except beside narrow peaks and in dips. Those at the Fermi level are averaged over about 0.1 eV, so beside a steep edge they take in its tail.", "The rest of the states lies in shells that aren't named, such as most elements' outer s, or in no orbital, as between the atoms. Most metals' empty p shells aren't projected on, so their neighbours' counts and shares take in part of that weight.", "These states are calculated without spin–orbit coupling, which would split Se 4p."], "caution": "The crystal's structure or ground state is in some doubt; see the notes after the results.", "values": {"filled_shells": {"Cu 3d": {"electrons_per_atom": 9.6, "centre_eV": -2.38, "lower_mark_eV": -3.7, "upper_mark_eV": -0.9}, "Zn 3d": {"electrons_per_atom": 10.0, "centre_eV": -6.68, "lower_mark_eV": -6.9, "upper_mark_eV": -6.2}, "Se 4p": {"electrons_per_atom": 5.0, "centre_eV": -2.88, "lower_mark_eV": -5.3, "upper_mark_eV": -0.6}}, "states_at_the_fermi_level_per_eV_per_atom": 0.63, "mean_states_per_eV_per_atom_in_ranges_from_the_fermi_level": {"−1.5 to 0 eV": 0.79, "−0.3 to 0 eV": 0.72, "0 to 0.3 eV": 0.45, "0 to 1.5 eV": 0.17}, "shares_at_the_fermi_level_percent": {"Se 4p": 62, "Cu 3d": 31, "Zn 3d": 1, "the rest": 5}, "states_at_the_fermi_level_per_eV_per_atom_of_its_element": {"Cu 3d": 0.79, "Zn 3d": 0.028, "Se 4p": 0.78}}, "structure": {"cell": {"a": 3.951, "b": 7.902, "c": 5.486}, "sites": [["Cu", "2a", 0, 0.1215, 0], ["Zn", "2a", 0, 0.6296, 0.0114], ["Se", "2a", 0, 0.3694, 0.2509], ["Se", "2a", 0, 0.8838, 0.2655]], "relaxed_in": "r²SCAN", "starting_structure": "a calculated one from the Alexandria database"}, "ground_state": {"method": "r²SCAN", "program": "our DFT code", "energy_above_hull_meV_per_atom": 47, "magnetic_order": "none"}, "notes_on_the_results": {"notes": ["Within 1.5 eV of the Fermi level the density of states, per eV and atom and averaged over about 0.1 eV, is highest (1.06) at the lower end of that range. Within 1.5 eV of the Fermi level it is lowest (0.000) at the upper end of that range.", "The remaining notes are on the crystal's structure and ground state.", "Another structure of this formula, one from Alexandria in space group R3m, lies 6 meV per atom below the crystal."]}, "run_times": {"this_property": ["Our DFT code, r²SCAN single point with density of states (8 atoms, 315 k-points, 1,836-point k-mesh for the density of states): 60 s on 16 vCPUs (Intel Xeon)."]}}